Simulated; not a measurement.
{"film": "amorphous InGaZnO₄", "defect": "one added H", "method": "Plane-wave PAW DFT in VASP 6.6.1, with the potentials In_d, Ga_d_GW, Zn, O and H, at 450 eV, in a periodic amorphous cell of about 72 metal atoms, made self-consistent at the one k-point (¼, ¼, ¼). Each run begins with a rough one in PBEsol, which in a charged cell gives a BRMIX warning, as it starts from neutral atoms. Every run is a single point at a structure that r²SCAN relaxed in our DFT code, in a cell that a learned potential had quenched. A defect's structure is a minimum from a search about one site. It needn't be the lowest there, nor its charge the stable one. The cell has one defect for about 100 O, and a uniform background cancels any charge. Its O are matched to the perfect film's by the least movement, which also names any vacant site, and a distance from the defect is from the nearest of that site and its H. r²SCAN and LAK are meta-GGAs, and HSE06 is a screened hybrid. A shift is a core electron's binding energy, as XPS sees it, less its element's mean in the perfect cell. An initial-state shift has no hole, and is that of the depth of r²SCAN's 1s level, for the metals too. A shift with the hole comes from the cost in total energy of taking an electron from one atom's O 1s, In 3d, Ga 2p or Zn 2p shell and out of the cell, while the valence electrons relax, without spin, and the atoms and the other core electrons are held. That cost less the 1s level's depth is set against its mean over eight O, or two atoms of that metal, drawn at random from the perfect cell, and the difference is added to the initial-state shift. A defect's cell is aligned with the perfect one on the levels of the half of the atoms that lie furthest from the defect. The atoms described are any hydroxyl's O, the nearest metal to any H on metal and, where electrons are trapped, the nearby metal or pair of metals whose spheres gain most s electrons in r²SCAN. Beside an H, those must also match the metals that hold the electrons in our DFT code. If that leaves no O or no metal, the most changed one is added, which is that within 4 Å whose 1s level the defect moves most, up or down. In, Ga and Zn count as bonded to O within 2.65, 2.35 and 2.5 Å, and to H within 2.45, 2.2 and 2.25, and H to O within 1.3.", "film's_making": "The film is modelled by 8 cubic, periodic and stoichiometric cells of 168 atoms, with no surface and no hydrogen of their own. A learned potential cooled each from a melt, at 10 K/ps from 1,900 to 700 K, at no pressure. r²SCAN relaxed the cells to zero pressure, though a cube keeps a shear stress of about 1 GPa, and aged them: it put a vacancy (neutral, and +2) or a proton at each O, or a hydride beside each metal atom, relaxed, undid that and relaxed again, and kept any form that was over 0.04 eV lower with no O–O or metal–metal bond. A wider search can still find lower ones. A sputtered or ALD film isn't made so, and its structure may differ.", "known_errors": "An initial-state shift can have the wrong sign beside a defect: in our first 450 or so defects, r²SCAN's hole added 0.4 to 1.0 eV at a hydroxyl, and took 0.3 to 1.0 eV from a metal with trapped electrons, 0.2 ± 0.1 from a hydride's metal and 0.1 ± 0.2 from an O beside a vacancy. Beside a charged defect that was alone, with no free carriers, the shifts would be roughly 0.2 eV higher for each positive charge and lower for each negative one, which can be 100% of them, and that isn't added. The few drawn atoms leave the zero of the shifts with a hole unsure by about 0.04 eV, or 8% of a shift of 0.5 eV. In five defects' cells, a cutoff of 600 eV or four k-points moved r²SCAN's shifts by at most 0.01 eV, or 2% of their mean size. Between gases, such shifts were within about 5% of those of PySCF with all electrons, though each metal had only two or three gases. No larger cell was tried, and no second code has repeated a film.", "lab_check": "Against hydroxyls' measured O 1s shifts in eight crystalline hydroxides and oxyhydroxides, r²SCAN's were 14% (0.16 eV) off on average, mostly too small, which passes our bar of 25%. LAK's and HSE06's were 12% off. In amorphous InGaZnO₄, ZnGa₂O₄ and ZnAl₂O₄, seven separations of O 1s from a metal's line, less the same in that metal's own oxide, were 92% (0.23 eV) off in r²SCAN, which misses that bar, though the sources themselves scatter by 0.1 to 0.3 eV. The shifts of metal–metal bonds in GaSe and InSe had the right sign and were 33% too small, but are too few for a test. No shift at a vacancy or a hydride was checked.", "series": "XPS shifts: added H atoms in amorphous InGaZnO₄", "cell": {"name": "cell 3, site 145", "atoms_with_no_defect": "In24 Ga24 Zn24 O96", "side_Å": 12.92, "film's_density_g/cm³": 5.84}, "charge": "−1", "hydrogen_is": "a hydroxyl", "atoms_within_4_Å_of_the_defect_or_described_below,_by_their_numbers_in_this_cell,_xyz_in_Å": "H 168: 0.00 0.00 0.00; O 145: -0.63 0.27 0.69; O 106: 1.06 -1.83 -0.58; O 90: 1.67 0.87 -1.32; Ga 32: 0.43 1.18 2.05; Ga 44: -1.74 -1.24 1.22; Zn 64: -0.62 -2.08 -1.70; Ga 34: 2.41 -0.83 -1.35; O 144: 2.21 1.05 1.66; O 159: -0.16 -2.18 2.02; Ga 45: 0.52 1.14 -2.84; O 104: -1.73 -2.68 -0.01; Ga 29: 1.23 -2.82 0.95; O 142: 0.13 -0.74 -3.14; O 132: -2.47 -0.95 -2.01; Zn 68: -1.78 2.87 0.68; O 122: 0.08 2.97 1.85; O 83: -0.36 0.62 3.59; O 78: -3.63 -0.82 0.42; Zn 66: -1.37 2.65 -2.29; In 20: 3.27 1.85 -0.36; O 134: -2.61 1.82 2.13; Zn 69: 3.47 -0.53 1.74; O 164: -3.04 2.31 -0.86; O 76: 3.91 -0.32 -0.27", "about_this_form": ["Its H is bonded as at charge +1, and metals nearby trap the two further electrons. Except in Ga-rich films with no In, such forms nearly always lie over their site's form at +1 in HSE06, even with the Fermi level at the conduction edge."], "atoms": [{"line": "O 1s of atom 145", "is": "a hydroxyl's O", "neighbours_(and_how_many_O_each_metal_has)": "Ga at 1.95 Å (4 O), Ga at 1.95 Å (5 O); H at 0.976 Å", "from_the_defect_Å": 0.98, "in_the_perfect_film": "Ga at 1.85 Å (5 O), Ga at 1.86 Å (4 O), Zn at 2.11 Å (5 O)", "moved_from_there_Å": 0.26, "initial-state_shift_in_r²SCAN_eV": 1.37, "of_which_the_change_from_the_perfect_film_eV": 1.65, "shift_with_the_hole_eV": {"r²SCAN": 2.18, "LAK": 2.33, "HSE06": 2.22}}, {"line": "Ga 2p of atom 45", "is": "a metal with a share of the trapped electrons", "neighbours": "O at 1.92, 1.94 and 1.94 Å; nearest metal Zn at 2.48 Å", "from_the_defect_Å": 3.1, "in_the_perfect_film": "O at 1.82, 1.84, 1.87 and 1.88 Å; nearest metal In at 2.98 Å", "moved_from_there_Å": 0.4, "s_electrons_gained_in_r²SCAN": 0.11, "initial-state_shift_in_r²SCAN_eV": -0.12, "of_which_the_change_from_the_perfect_film_eV": -0.06, "shift_with_the_hole_eV": {"r²SCAN": -0.6, "LAK": -0.62, "HSE06": -0.65}}, {"line": "Zn 2p of atom 66", "is": "a metal with a share of the trapped electrons", "neighbours": "O at 2.01, 2.01 and 2.22 Å; nearest metal Ga at 2.48 Å", "from_the_defect_Å": 3.75, "in_the_perfect_film": "O at 1.87, 1.93, 2.04 and 2.14 Å; nearest metal Zn at 2.68 Å", "moved_from_there_Å": 0.74, "s_electrons_gained_in_r²SCAN": 0.07, "initial-state_shift_in_r²SCAN_eV": 0.59, "of_which_the_change_from_the_perfect_film_eV": 0.24, "shift_with_the_hole_eV": {"r²SCAN": 0.07, "LAK": 0.07, "HSE06": 0.02}}], "other_atoms_within_4_Å": {"columns": "the atom (and its neighbours), its distance from the defect in Å, its initial-state shift in r²SCAN, and the change in that from the perfect film, in eV", "rows": ["O 106 (Ga2Zn) 2.19 0.32 0.20", "O 90 (InGa2) 2.30 -0.06 0.06", "Ga 32 (4 O) 2.40 0.22 0.32", "Ga 44 (5 O) 2.46 0.43 0.47", "Zn 64 (5 O) 2.76 0.01 -0.01", "Ga 34 (4 O) 2.89 0.23 0.10", "O 144 (In2GaZn) 2.96 0.15 0.07", "O 159 (Ga3) 2.98 0.22 0.09", "O 104 (InGaZn2) 3.19 0.05 0.09", "Ga 29 (4 O) 3.22 0.50 0.11", "O 142 (InGaZn2) 3.23 -0.27 -0.30", "O 132 (In2Zn2) 3.32 -0.54 -0.03", "Zn 68 (5 O) 3.45 -0.42 -0.46", "O 122 (InGaZn2) 3.50 0.05 0.02", "O 83 (Ga2Zn) 3.66 0.13 0.06", "O 78 (In3Ga) 3.74 0.00 0.08", "In 20 (6 O) 3.78 0.12 0.07", "O 134 (Ga2Zn, was InGa2Zn) 3.83 -0.48 -0.41", "Zn 69 (4 O) 3.91 0.15 0.09", "O 164 (InGaZn2) 3.91 0.20 -0.59", "O 76 (In2GaZn) 3.93 0.48 0.08"]}, "initial-state_shifts_in_r²SCAN_of_the_cell's_95_O_other_than_a_hydroxyl's": {"mean_change_from_the_perfect_film_of_the_13_within_4_Å_eV": -0.05, "greatest_eV": {"here": 0.93, "at_the_same_sites_in_the_perfect_film": 1.0}, "number_over_+0.8_eV": {"here": 1, "at_the_same_sites_in_the_perfect_film": 2}}, "rough_addition_to_the_shifts_beside_the_defect_if_it_were_alone,_with_no_background_or_free_carriers,_as_a_point_charge_in_the_film's_calculated_static_permittivity_eV": -0.2, "mean_seconds_for_one_hole_on_16_vCPUs,_with_the_last_two_starting_from_r²SCAN's_orbitals": {"the start in PBEsol": 456, "r²SCAN": 989, "LAK": 1103, "HSE06": 3977}, "run_times": ["r²SCAN ground state, with core levels and field gradients, in VASP, 2 runs (168 to 169 atoms): 440 to 705 s each on 16 vCPUs (AMD EPYC).", "single points with a core hole in r²SCAN, then LAK, then HSE06, in VASP, 3 runs (169 atoms): 3,312 to 12,885 s each on 16 vCPUs (AMD EPYC, Intel Xeon).", "LAK ground state, with core levels and field gradients, in VASP (169 atoms): 1,023 s on 16 vCPUs (AMD EPYC).", "HSE06 ground state, with core levels and field gradients, in VASP (169 atoms): 3,198 s on 16 vCPUs (Intel Xeon)."]}